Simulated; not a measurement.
{"formula": "Be(H2PO2)2", "space_group": "P4_12_12", "property": "point defect", "of": {"defect": "C on O's site", "site": ["O", "8b", 0.0617, 0.7113, 0.9715]}, "method": {"name": "r²SCAN+rVV10 supercell at one k-point, searched from several starting structures in PBEsol, corrected for its size, and set against HSE06's band edges", "program": "VASP 6.6.1, with our DFT code for the band edges and the permittivity, and pydefect 0.10.1 for the correction", "known_error": "Twenty-four acceptors' levels were 0.26 eV from measured ones on average, and mostly too deep; formation energies were 0.5 eV off for Schottky and Frenkel pairs, nearly all in halides, and a like calculation of neutral oxygen vacancies was 0.8 eV off."}, "notes": ["Charges from +2 to −2 were calculated, in a supercell of 176 atoms whose images lie 10.0 Å apart. There, at one mean-value k-point, away from Γ, VASP relaxed 17 defect structures with PBEsol, and then, with r²SCAN+rVV10, the best at each charge that the defect held. A relaxation stops, often at its first step in the second functional, once it is predicted to gain under 4 meV more in the first or 8 meV in the second, and that gain is counted. One that runs out of steps may have up to 50 meV left. The size correction (after Kumagai and Oba) uses a static permittivity of 3.9 to 4.2 by axis. Of two sites it is on the one that is lowest at a charge of −2, by 1.79 eV in PBEsol. Its other charges were started only there, and on another site its levels may differ.", "The remaining notes are on the crystal's structure and ground state.", "The gap in r²SCAN+rVV10 is typically 20 to 30% too narrow, by our tests."], "caution": "Some of these results are doubtful; see the notes after them.", "values": {"stable_charges": null, "transition_levels": null, "formation_energy_with_fermi_level_at_valence_band_top_eV": null, "formation_energy_with_fermi_level_in_mid_gap_eV": null}, "structure": {"cell": {"a": 4.998, "c": 19.024}, "sites": [["Be", "4a", 0.01, 0.01, 0], ["H", "8b", 0.0075, 0.1623, 0.1851], ["H", "8b", 0.018, 0.4378, 0.3543], ["P", "8b", 0.0036, 0.4411, 0.1752], ["O", "8b", 0.0565, 0.2197, 0.9362], ["O", "8b", 0.0617, 0.7113, 0.9715]], "relaxed_in": "r²SCAN+rVV10", "starting_structure": "a measured one from the Crystallography Open Database"}, "ground_state": {"method": "r²SCAN+rVV10", "program": "our DFT code", "energy_above_hull_meV_per_atom": 32, "magnetic_order": "none"}, "notes_on_the_results": {"notes": ["The band edges are HSE06's, by our DFT code, 7.5 eV apart. Aligned by the mean electrostatic potential, HSE06's valence-band top lies 0.71 eV below r²SCAN+rVV10's, and its conduction-band bottom 0.39 eV above r²SCAN+rVV10's, whose gap is 6.42 eV with the supercell's settings. Unless it is said below, a deep level stays put while those edges move, so its depth changes by that edge's shift.", "The defect's levels aren't settled, since at a charge of 0 a run didn't finish or didn't settle, and at a charge of +2 the whole cell rearranged. Started from the same rearrangement, the perfect supercell gains nothing that matters in PBEsol, so the rearrangement is the defect's own, and reaches too far for this cell.", "The study goes on without counting those runs of the defect, so none of the numbers below is settled. As the Fermi level rises through the gap, the defect's charge goes from +1 to 0, then −2. (+1/0) lies 1.66 eV above the valence-band top and 5.86 eV below the conduction-band bottom. (0/−2) lies 5.97 eV above the valence-band top and 1.55 eV below the conduction-band bottom. It takes more than one electron at once (negative U), and there the charge −1 lies 0.52 eV higher with its hole self-trapped (and its self-interaction taken out).", "At a charge of −2, it has 2 H at 1.09 Å, where O had 1 P at 1.51 Å and 1 Be at 1.61 Å (of which 1 Be is now 1.84 Å away and 1 P is now 1.72 Å away), and lies 0.5 Å off the site, and 2 H atoms have moved 1.5 to 1.6 Å towards the defect's site. At a charge of 0, it has 1 H at 1.10 Å, where O had 1 P at 1.51 Å and 1 Be at 1.61 Å (of which 1 Be is now 1.91 Å away and 1 P is now 1.75 Å away), and lies 1.7 Å off the site, and one H atom has moved 1.4 Å off its site. At a charge of +1, with one unpaired electron and 73% of the atoms' spin on one C, it has 1 H at 1.09 Å, where O had 1 P at 1.51 Å and 1 Be at 1.61 Å (of which 1 Be is now 3.07 Å away and 1 P is now 1.78 Å away), and lies 2.1 Å off the site, and one H atom has moved 1.2 Å off its site.", "Formation energy, not settled: 2.27 eV with the Fermi level in mid-gap (0.61 eV at the valence-band top and −0.82 eV at the conduction-band bottom), with chemical potentials, counted from the elements at 0 K, of −1.15 eV for C and −3.26 eV for O, in equilibrium with solid PH₃ from our own calculations, solid BeP₂O₆ from the Materials Project, solid Be₃(PO₄)₂·2H₂O from the Materials Project, solid CH₄ from the Materials Project and solid P₁₅H (structure by analogy). By these energies the crystal can't form from H₂ and O₂ at 1000 K and 1 bar (−0.71 eV for H and −1.10 eV for O), so, of the growths that its competing phases allow, the one that needs the least of those gases is taken, whether or not it is the best. Where the energy is below zero, the defect would form until it had moved the Fermi level. These energies put the crystal 32 meV per atom above its competing phases of other formulas, so it is taken as level with them, which narrows the chemical potentials' range or fixes them.", "At a charge of +1 the defect can capture an electron from the conduction-band bottom, which frees 5.86 eV. Its luminescence isn't settled, since its levels aren't, so these numbers are only for information. The atoms then move, by 6.2 amu^½ Å in mass-weighted distance, and give 1.66 eV to phonons, so the emission peaks at 4.20 eV. Of that relaxation, 0.18 eV is the correction for the cell's size, mostly for the ions' polarisation beyond it. The motion and its forces are only those within the cell. By the forces that set off that motion, the phonons' mean energy is 75 meV, and so the Huang–Rhys factor is 22. That makes the band 0.83 eV wide at half its height in the cold, and 0.88 eV at 300 K. The two states' parabolas cross 2.7 eV up, which is the classical barrier to capture without light. Any error in HSE06's gap passes into these energies.", "At a charge of +2 and 0 at least one starting structure didn't settle, or rearranged the whole cell, and is left out.", "These further numbers aren't settled. Another state at a charge of +2 isn't counted, since the whole cell rearranged. If it is counted, then by r²SCAN+rVV10's own states, at +2, +1, 0, −1 and −2, without the trapped one, (+2/+1) lies 0.62 eV above the valence-band top.", "At a charge of +1 it has moved so far that it is really an interstitial beside a vacancy. Only the nearest neighbours are listed, so longer bonds may be left out.", "The remaining notes are on the crystal's structure and ground state.", "Its volume ends 6% smaller than in the measured structure from which it began. The calculation leaves out thermal and zero-point expansion."]}, "run_times": {"this_property": ["Our DFT code, r²SCAN single point (44 atoms, 32 k-points): 18 s on 4 vCPUs (AMD EPYC).", "Our DFT code, r²SCAN single point (44 atoms, 98 k-points): 16 s on 16 vCPUs (AMD EPYC).", "Our DFT code, r²SCAN single point with band energies (44 atoms, 32 k-points, bands at 26 k-points): 21 s on 16 vCPUs (AMD EPYC).", "Our DFT code, r²SCAN single point with band energies (44 atoms, 32 k-points, bands at 3 k-points): 21 s on 4 vCPUs (AMD EPYC).", "Our DFT code, HSE06 single point (44 atoms, 16 k-points): 65 s on 16 vCPUs (Intel Xeon).", "Our DFT code, r²SCAN single point with band energies (44 atoms, 36 k-points, bands at 4 k-points): 23 s on 4 vCPUs (Intel Xeon).", "Our DFT code, r²SCAN DFPT Γ-point phonons, permittivity and Born charges with their ground state (44 atoms, 32 k-points, further k-points of its own for the field's response): 2.6 min on 16 vCPUs (Intel Xeon).", "pydefect, finite-size charge corrections, 32 runs: 2 to 6 s each on 4 vCPUs, summing to 2.0 min.", "Its runs, timed or not, include those on the perfect crystal, and any on an element, but not those behind its hull of competing phases."]}}